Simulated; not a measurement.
{"formula": "CoNiPt", "space_group": "Imm2", "property": "orbital make-up of the electronic states", "method": {"name": "r²SCAN, with Löwdin's projections of the states", "program": "our DFT code", "known_error": "In our tests on 61 crystals, our DFT code and VASP agreed within 0.05 eV on a centre and 1 point on a share nine times in ten, but another choice of orbitals often changes a share by 10 to 60% of itself, and typically moves a centre by 0.1 eV, or by 0.3 for an early metal's d and 0.7 for a metal's p."}, "notes": ["Our DFT code projects the states on free atoms' orbitals, made orthogonal by Löwdin's method, and our own script averages over energy, so counts and shares are approximate.", "A shell's centre is the mean energy of the middle 80% of its filled states, over all its element's atoms, and its marks are the means around their 10% and 90% points. Its count includes its share of the bonds, so a formally empty shell has one too.", "Energies are from the Fermi level, and states are counted down to −12 eV. A shell may have gaps between its marks, so its centre is a mean and needn't be a level. Weight in a distant band can pull a mark far out, and the centre too.", "Densities of states are of both spins, and are converged to about 5%, except beside narrow peaks and in dips. Those at the Fermi level are averaged over about 0.1 eV, so beside a steep edge they take in its tail.", "The rest of the states lies in shells that aren't named, such as most elements' outer s, or in no orbital, as between the atoms. Most metals' empty p shells aren't projected on, so their neighbours' counts and shares take in part of that weight.", "These states are calculated without spin–orbit coupling, which would split Pt 5d.", "The remaining notes are on the crystal's structure and ground state.", "r²SCAN puts the magnetic metals Cr, Fe and Co too low in energy beside many of their compounds, so one that has been made can seem unstable, most of all where that element is among its competing phases.", "r²SCAN can give a metal moments that are too large, or that the real one lacks, and can choose the wrong order."], "values": {"filled_shells": {"Co 3d": {"electrons_per_atom": 7.7, "centre_eV": -2.78, "lower_mark_eV": -5.2, "upper_mark_eV": -0.7}, "Ni 3d": {"electrons_per_atom": 8.8, "centre_eV": -2.07, "lower_mark_eV": -4.3, "upper_mark_eV": -0.7}, "Pt 5d": {"electrons_per_atom": 9.0, "centre_eV": -3.98, "lower_mark_eV": -6.1, "upper_mark_eV": -1.1}}, "states_at_the_fermi_level_per_eV_per_atom": 0.69, "mean_states_per_eV_per_atom_in_ranges_from_the_fermi_level": {"−1.5 to 0 eV": 1.49, "−0.3 to 0 eV": 0.85, "0 to 0.3 eV": 0.74, "0 to 1.5 eV": 0.84}, "shares_at_the_fermi_level_percent": {"Co 3d": 42, "Ni 3d": 31, "Pt 5d": 15, "the rest": 12}, "states_at_the_fermi_level_per_eV_per_atom_of_its_element": {"Co 3d": 0.87, "Ni 3d": 0.65, "Pt 5d": 0.31}}, "structure": {"cell": {"a": 2.632, "b": 3.611, "c": 7.828}, "sites": [["Co", "2a", 0, 0, 0], ["Ni", "2a", 0, 0, 0.344], ["Pt", "2a", 0, 0, 0.6718]], "relaxed_in": "r²SCAN", "starting_structure": "a calculated one from the Alexandria database"}, "ground_state": {"method": "r²SCAN", "program": "our DFT code", "energy_above_hull_meV_per_atom": 25, "magnetic_order": "ferromagnetic"}, "notes_on_the_results": {"notes": ["Within 1.5 eV of the Fermi level the density of states, per eV and atom and averaged over about 0.1 eV, is highest (2.29) at −1.15 eV. Within 1.5 eV of the Fermi level it is lowest (0.31) at the upper end of that range."]}, "run_times": {"this_property": ["Our DFT code, r²SCAN single point with density of states (3 atoms, 14×14×14 k-mesh, 26×26×26 k-mesh for the density of states, spin-polarised): 68 s on 16 vCPUs (AMD EPYC)."]}}